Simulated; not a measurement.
{"material": "ScCo on InAs(001)", "family": "metallic compounds on III–V and II–VI semiconductors", "design": {"semiconductor": "InAs", "face": "(001)", "contact": "ScCo"}, "name": "ScCo on InAs(001)", "semiconductor": "InAs", "semiconductor_face": "(001)", "contact": "ScCo", "contact_structure": "relaxed from COD 1523971", "contact_space_group": "Pm-3m", "spin": "none, so any magnetic order is left out", "terminating_element": null, "segregated_element": null, "method": "Periodic cells of alternating semiconductor and contact, each with two interfaces and its own orientation of the contact, which takes the strain. The learned potential PET-MAD chose each cell's endings and arrangement. Our DFT code then relaxed all but the semiconductor's middle in r²SCAN (PAW, 480 eV). A barrier joins r²SCAN's Fermi level to the bulk's HSE06 band edges through the electrostatic potential in that middle, with spin–orbit coupling in the valence edge. It and the interface energy are means of the cell's two interfaces. The interface energy is against the bulk semiconductor and the strained contact, whose strain energy is the learned potential's, at the chemical potentials given, and against the pure element for any added atoms. A relaxation has settled once its forces are under 0.12 eV/Å and the next step promises under 0.03 eV, or once they are under 0.35 eV/Å and two steps have gained under 0.03 eV.", "check_against_measurements": {"summary": "This method failed its comparison with measurements on such contacts. Against 47 published barriers of cleanly laid contacts on III–V crystals, nearly all pure metals and two on an antimony-covered face, it was 0.30 eV off (root mean square), and 0.19 eV too low on average. The difference between two contacts on one crystal was 0.22 eV off, which is worse than the 0.17 eV of predicting none, though the difference between two semiconductors under one metal did beat that. These compounds, the ordered alloys and interface energies are unchecked. So these values are this method's, and aren't known to be a real contact's.", "properties": {}}, "notes": ["arsenic's chemical potential is against its layers as r²SCAN relaxed them, which lie much further apart than in grey arsenic", "every interface is clean and at 0 K; the search lets the outer 3 to 4 Å of each crystal mix, which for a reactive metal can take up most or all of the contact, as that may be only 11 Å thick", "the search is short and can miss the lowest arrangement, and the barriers have no image lowering or band bending", "the k-mesh is shifted to leave out the zone's centre, so states at a band's very edge aren't sampled; a negative barrier means that the Fermi level lies in the band, and its size is rough", "VASP supplied the band edges' small steps from the k-mesh to the true extrema, and the spin–orbit shift"], "caution": "Some of these results are doubtful; see the notes after them.", "electron_barrier_eV": -0.69, "hole_barrier_eV": 0.94, "hse06_band_gap_eV": 0.25, "interface_energy_J_per_m2": -0.07, "values_are": "means over the cells", "cells_without_a_result": 0, "barrier_standard_error_eV": 0.1, "barrier_standard_error_is": "from the difference between a cell's two interfaces", "chemical_potentials_against_the_elements_eV": {"In": -0.39, "As": -0.39, "Sc": -0.32, "Co": -0.32}, "cells": [{"contact_face": "(100)", "contact_strains_percent": [-2.7, -2.7], "area_angstrom2": 37.3, "formula": "As16Co16In14Sc20", "electron_barrier_eV": -0.86, "hole_barrier_eV": 1.11, "interface_energy_J_per_m2": -0.17, "rough_electron_barriers_at_the_semiconductors_upper_and_lower_faces_from_the_field_in_its_middle_eV": [-1.2, -0.53], "k_mesh": [4, 4, 1], "largest_force_eV_per_angstrom": 0.096, "relaxation_settled": true, "thickest_mixed_layer_angstrom": 2.7, "contact_atoms": 36, "contact_atoms_over_3.6_angstrom_from_the_semiconductors": 20, "structure_from_the_learned_potential": {"lattice_angstrom": [[4.319, 4.319, 0.0], [-4.319, 4.319, 0.0], [-4.315, 0.03, 37.405]], "species": ["Sc", "Sc", "Sc", "Sc", "Co", "Co", "Co", "Co", "Sc", "Sc", "Sc", "Sc", "As", "As", "In", "In", "As", "As", "In", "In", "As", "As", "In", "In", "As", "As", "In", "In", "As", "As", "In", "In", "As", "As", "In", "In", "As", "As", "In", "In", "Sc", "Sc", "Co", "Sc", "Sc", "As", "As", "Co", "Co", "Co", "Sc", "Sc", "Sc", "Sc", "Co", "Co", "Co", "Co", "Sc", "Sc", "Sc", "Sc", "Co", "Co", "Co", "Co"], "cartesian_positions_angstrom": [[2.163, 6.468, -15.059], [0.004, 4.306, -15.049], [4.323, 4.31, -15.049], [2.164, 2.149, -15.058], [2.162, 4.308, -13.481], [-2.157, 4.308, -13.48], [0.003, 2.15, -13.369], [0.004, 6.469, -13.373], [2.161, 2.151, -11.893], [4.321, 4.311, -11.892], [-2.157, 2.153, -11.894], [0.004, 4.312, -11.892], [-2.157, 4.314, -10.079], [2.162, 4.314, -10.078], [0.003, 4.316, -8.38], [-4.315, 4.316, -8.38], [0.001, 2.156, -6.898], [0.001, 6.475, -6.898], [-2.16, 2.16, -5.344], [2.16, 2.16, -5.344], [-2.16, 4.319, -3.818], [2.16, 4.319, -3.818], [4.319, 4.319, -2.29], [0.0, 4.319, -2.29], [0.0, 2.16, -0.764], [0.0, 6.478, -0.764], [-2.16, 2.16, 0.764], [2.16, 2.16, 0.764], [-2.16, 4.319, 2.29], [2.16, 4.319, 2.29], [4.319, 4.319, 3.818], [0.0, 4.319, 3.818], [0.0, 2.16, 5.344], [0.0, 6.478, 5.344], [2.16, 6.487, 6.828], [-2.161, 6.487, 6.828], [-2.152, 4.326, 8.468], [2.166, 4.325, 8.468], [0.009, 8.48, 10.11], [0.008, 4.496, 10.115], [1.986, 2.171, 10.496], [-1.976, 2.169, 10.5], [0.006, 6.49, 11.765], [0.006, 0.263, 12.988], [0.008, 4.084, 12.99], [-2.055, 6.495, 13.184], [2.068, 6.494, 13.188], [0.006, 6.5, 14.392], [-2.154, 4.335, 14.516], [2.17, 4.335, 14.519], [2.056, 2.178, 16.013], [-2.042, 2.178, 16.015], [0.008, 8.587, 16.131], [0.007, 4.405, 16.129], [0.008, 2.178, 17.671], [-2.152, 4.336, 17.602], [2.167, 4.336, 17.602], [0.008, 6.496, 17.598], [0.008, 0.018, 19.225], [-2.153, 2.178, 19.189], [2.169, 2.178, 19.189], [0.008, 4.336, 19.225], [0.008, 2.178, 20.791], [-2.152, 4.337, 20.763], [2.168, 4.336, 20.762], [0.008, 6.496, 20.783]]}, "structure_relaxed_in_r2scan": {"lattice_angstrom": [[4.319, 4.319, 0.0], [-4.319, 4.319, 0.0], [-4.311, 0.026, 37.43]], "species": ["Sc", "Sc", "Sc", "Sc", "Co", "Co", "Co", "Co", "Sc", "Sc", "Sc", "Sc", "As", "As", "In", "In", "As", "As", "In", "In", "As", "As", "In", "In", "As", "As", "In", "In", "As", "As", "In", "In", "As", "As", "In", "In", "As", "As", "In", "In", "Sc", "Sc", "Co", "Sc", "Sc", "As", "As", "Co", "Co", "Co", "Sc", "Sc", "Sc", "Sc", "Co", "Co", "Co", "Co", "Sc", "Sc", "Sc", "Sc", "Co", "Co", "Co", "Co"], "cartesian_positions_angstrom": [[2.159, 6.466, -15.086], [0.003, 4.309, -15.075], [4.322, 4.304, -15.075], [2.166, 2.147, -15.085], [2.162, 4.306, -13.493], [-2.156, 4.307, -13.493], [0.003, 2.147, -13.416], [0.003, 6.466, -13.411], [2.165, 2.148, -11.906], [4.322, 4.301, -11.918], [-2.159, 2.148, -11.907], [0.004, 4.314, -11.918], [-2.157, 4.306, -10.024], [2.162, 4.311, -10.024], [0.002, 4.315, -8.375], [-4.316, 4.312, -8.375], [0.0, 2.155, -6.859], [0.0, 6.474, -6.858], [-2.16, 2.16, -5.344], [2.16, 2.16, -5.344], [-2.16, 4.319, -3.818], [2.16, 4.319, -3.818], [4.319, 4.319, -2.29], [0.0, 4.319, -2.29], [0.0, 2.16, -0.764], [0.0, 6.478, -0.764], [-2.16, 2.16, 0.764], [2.16, 2.16, 0.764], [-2.16, 4.319, 2.29], [2.16, 4.319, 2.29], [4.319, 4.319, 3.818], [0.0, 4.319, 3.818], [0.0, 2.16, 5.344], [0.0, 6.478, 5.344], [2.166, 6.482, 6.848], [-2.165, 6.482, 6.848], [-2.151, 4.322, 8.476], [2.167, 4.322, 8.476], [0.009, 8.503, 10.124], [0.008, 4.47, 10.126], [2.006, 2.168, 10.542], [-1.988, 2.168, 10.542], [0.01, 6.487, 11.733], [0.01, 0.232, 13.01], [0.01, 4.105, 13.012], [-2.044, 6.489, 13.192], [2.065, 6.489, 13.192], [0.01, 6.49, 14.463], [-2.15, 4.33, 14.512], [2.17, 4.331, 14.512], [2.063, 2.172, 16.03], [-2.043, 2.172, 16.03], [0.01, 8.596, 16.148], [0.01, 4.386, 16.149], [0.011, 2.172, 17.691], [-2.149, 4.332, 17.63], [2.17, 4.332, 17.63], [0.011, 6.491, 17.608], [0.011, 0.016, 19.237], [-2.148, 2.172, 19.201], [2.17, 2.172, 19.201], [0.011, 4.329, 19.237], [0.011, 2.173, 20.806], [-2.149, 4.332, 20.787], [2.17, 4.332, 20.787], [0.011, 6.492, 20.798]]}}, {"contact_face": "(110)", "contact_strains_percent": [3.2, -2.7], "area_angstrom2": 56.0, "formula": "As27Co23In24Sc28", "electron_barrier_eV": -0.54, "hole_barrier_eV": 0.79, "interface_energy_J_per_m2": -0.06, "rough_electron_barriers_at_the_semiconductors_upper_and_lower_faces_from_the_field_in_its_middle_eV": [-0.69, -0.39], "k_mesh": [6, 4, 1], "largest_force_eV_per_angstrom": 0.064, "relaxation_settled": true, "thickest_mixed_layer_angstrom": 2.8, "contact_atoms": 51, "contact_atoms_over_3.6_angstrom_from_the_semiconductors": 26, "structure_from_the_learned_potential": {"lattice_angstrom": [[4.319, 4.319, 0.0], [-8.638, 4.319, 0.0], [-2.666, 1.362, 39.404]], "species": ["Co", "Co", "Co", "Sc", "Sc", "Sc", "Sc", "Co", "As", "Sc", "Sc", "As", "As", "In", "Co", "Sc", "In", "Sc", "As", "In", "As", "As", "In", "In", "In", "As", "As", "As", "In", "In", "In", "As", "As", "As", "In", "In", "In", "As", "As", "As", "In", "In", "In", "As", "As", "As", "In", "In", "In", "As", "As", "As", "In", "In", "In", "As", "As", "As", "In", "In", "Sc", "Sc", "As", "In", "Co", "Sc", "Co", "Sc", "As", "As", "Co", "Co", "Sc", "Sc", "Co", "Co", "Sc", "Sc", "Co", "Co", "Co", "Co", "Sc", "Sc", "Sc", "Sc", "Co", "Co", "Co", "Co", "Sc", "Sc", "Sc", "Sc", "Co", "Co", "Co", "Co", "Sc", "Sc", "Sc", "Sc"], "cartesian_positions_angstrom": [[-0.897, 0.928, -16.254], [-4.231, 4.201, -16.107], [1.184, 3.158, -16.078], [-4.745, 6.864, -16.012], [0.755, 5.849, -15.873], [-1.416, 3.64, -15.866], [-6.91, 4.724, -15.861], [-1.952, 6.342, -15.792], [1.808, 2.547, -13.978], [-0.833, 0.741, -14.0], [-4.505, 4.394, -13.785], [-3.142, 7.171, -13.742], [-2.299, 2.879, -13.376], [-0.935, 5.382, -13.295], [-7.107, 4.931, -12.661], [-5.369, 7.088, -11.806], [-0.037, 2.087, -11.18], [-3.425, 2.424, -11.065], [-5.102, 4.574, -11.087], [-2.722, 7.236, -10.486], [-1.783, 4.521, -10.156], [2.058, 4.476, -10.12], [4.24, 4.274, -8.498], [-3.94, 4.431, -8.452], [0.084, 4.317, -8.29], [-4.347, 6.492, -6.875], [0.018, 2.096, -6.909], [0.019, 6.566, -6.922], [-2.16, 2.16, -5.344], [-2.16, 6.478, -5.344], [2.16, 2.16, -5.344], [-2.16, 4.319, -3.818], [-6.478, 4.319, -3.818], [2.16, 4.319, -3.818], [-4.319, 8.638, -2.29], [0.0, 4.319, -2.29], [-4.319, 4.319, -2.29], [0.0, 2.16, -0.764], [-4.319, 2.16, -0.764], [-4.319, 6.478, -0.764], [-2.16, 6.478, 0.764], [-6.478, 6.478, 0.764], [-2.16, 2.16, 0.764], [-6.478, 4.319, 2.29], [2.16, 4.319, 2.29], [-2.16, 4.319, 2.29], [0.0, 4.319, 3.818], [-4.319, 4.319, 3.818], [0.0, 0.0, 3.818], [-4.319, 2.16, 5.344], [-4.319, 6.478, 5.344], [0.0, 2.16, 5.344], [-6.497, 6.526, 6.783], [-2.151, 2.192, 6.909], [-2.155, 6.43, 6.865], [-1.958, 4.337, 8.465], [-6.357, 4.406, 8.37], [2.054, 4.216, 8.521], [-4.233, 8.136, 9.791], [-4.09, 4.472, 10.025], [0.034, 4.582, 10.297], [2.042, 2.046, 10.339], [-0.656, 2.033, 10.941], [-1.665, 6.871, 11.356], [-4.144, 6.392, 11.788], [-2.512, 3.352, 12.503], [0.441, 2.993, 12.756], [-8.127, 4.51, 12.682], [0.024, 5.307, 12.987], [-5.968, 6.762, 13.031], [-1.394, 4.407, 14.676], [-3.552, 2.386, 14.716], [-4.202, 5.038, 14.577], [-1.94, 7.076, 14.628], [-4.636, 7.676, 14.782], [-6.899, 5.539, 14.799], [-0.872, 1.857, 14.88], [1.386, 3.974, 14.935], [2.385, 5.032, 17.006], [-5.212, 3.921, 16.804], [0.208, 2.847, 16.978], [-3.042, 6.08, 16.8], [-2.539, 3.439, 16.938], [-5.714, 6.575, 16.994], [-0.354, 5.571, 16.955], [-7.89, 4.427, 16.963], [-3.592, 2.324, 19.062], [-6.806, 5.536, 19.126], [-1.432, 4.495, 19.055], [-4.65, 7.689, 19.131], [-4.121, 5.016, 19.114], [1.299, 3.919, 19.126], [-1.974, 7.19, 19.096], [-0.869, 1.769, 19.121], [-5.204, 3.937, 21.32], [0.189, 2.835, 21.286], [-3.022, 6.096, 21.348], [2.352, 5.016, 21.3], [-5.708, 6.619, 21.307], [-0.365, 5.561, 21.186], [-7.92, 4.456, 21.314], [-2.488, 3.411, 21.209]]}, "structure_relaxed_in_r2scan": {"lattice_angstrom": [[4.319, 4.319, 0.0], [-8.638, 4.319, 0.0], [-2.722, 1.189, 39.377]], "species": ["Co", "Co", "Co", "Sc", "Sc", "Sc", "Sc", "Co", "As", "Sc", "Sc", "As", "As", "In", "Co", "Sc", "In", "Sc", "As", "In", "As", "As", "In", "In", "In", "As", "As", "As", "In", "In", "In", "As", "As", "As", "In", "In", "In", "As", "As", "As", "In", "In", "In", "As", "As", "As", "In", "In", "In", "As", "As", "As", "In", "In", "In", "As", "As", "As", "In", "In", "Sc", "Sc", "As", "In", "Co", "Sc", "Co", "Sc", "As", "As", "Co", "Co", "Sc", "Sc", "Co", "Co", "Sc", "Sc", "Co", "Co", "Co", "Co", "Sc", "Sc", "Sc", "Sc", "Co", "Co", "Co", "Co", "Sc", "Sc", "Sc", "Sc", "Co", "Co", "Co", "Co", "Sc", "Sc", "Sc", "Sc"], "cartesian_positions_angstrom": [[-0.844, 1.074, -16.234], [-4.152, 4.396, -16.116], [1.276, 3.321, -16.059], [-4.663, 7.054, -16.02], [0.796, 5.991, -15.851], [-1.377, 3.78, -15.876], [-6.82, 4.915, -15.852], [-1.931, 6.488, -15.844], [1.91, 2.782, -13.952], [-0.686, 0.959, -13.943], [-4.374, 4.684, -13.772], [-3.042, 7.368, -13.759], [-2.367, 2.975, -13.43], [-0.888, 5.436, -13.332], [-6.851, 5.136, -12.824], [-5.216, 7.202, -11.751], [0.453, 1.869, -10.893], [-3.394, 2.33, -11.125], [-5.194, 4.523, -11.097], [-2.529, 6.576, -10.774], [-1.869, 4.076, -9.834], [1.832, 4.229, -10.062], [4.324, 4.228, -8.739], [-4.171, 4.367, -8.472], [0.065, 4.181, -8.082], [-4.333, 6.521, -6.937], [-0.001, 1.916, -6.811], [-0.015, 6.516, -6.874], [-2.16, 2.16, -5.344], [-2.16, 6.478, -5.344], [2.16, 2.16, -5.344], [-2.16, 4.319, -3.818], [-6.478, 4.319, -3.818], [2.16, 4.319, -3.818], [-4.319, 8.638, -2.29], [0.0, 4.319, -2.29], [-4.319, 4.319, -2.29], [0.0, 2.16, -0.764], [-4.319, 2.16, -0.764], [-4.319, 6.478, -0.764], [-2.16, 6.478, 0.764], [-6.478, 6.478, 0.764], [-2.16, 2.16, 0.764], [-6.478, 4.319, 2.29], [2.16, 4.319, 2.29], [-2.16, 4.319, 2.29], [0.0, 4.319, 3.818], [-4.319, 4.319, 3.818], [0.0, 0.0, 3.818], [-4.319, 2.16, 5.344], [-4.319, 6.478, 5.344], [0.0, 2.16, 5.344], [-6.5, 6.523, 6.794], [-2.15, 2.228, 6.929], [-2.153, 6.434, 6.888], [-1.964, 4.36, 8.494], [-6.302, 4.414, 8.367], [2.082, 4.239, 8.475], [-4.191, 8.149, 9.747], [-4.075, 4.482, 10.104], [0.071, 4.611, 10.304], [2.072, 2.102, 10.316], [-0.626, 2.067, 10.871], [-1.616, 6.869, 11.343], [-4.1, 6.486, 11.752], [-2.428, 3.269, 12.556], [0.452, 2.905, 12.797], [-8.225, 4.533, 12.7], [-0.011, 5.236, 12.971], [-5.948, 6.696, 13.01], [-1.363, 4.387, 14.72], [-3.576, 2.324, 14.728], [-4.187, 4.989, 14.582], [-1.955, 7.052, 14.615], [-4.643, 7.635, 14.804], [-6.863, 5.537, 14.81], [-0.846, 1.831, 14.943], [1.418, 3.955, 14.91], [2.383, 4.997, 17.012], [-5.205, 3.897, 16.8], [0.222, 2.837, 16.978], [-3.031, 6.051, 16.797], [-2.538, 3.41, 16.939], [-5.709, 6.562, 16.996], [-0.348, 5.542, 16.952], [-7.872, 4.402, 16.962], [-3.575, 2.298, 19.057], [-6.813, 5.521, 19.117], [-1.422, 4.458, 19.06], [-4.644, 7.682, 19.121], [-4.119, 4.99, 19.108], [1.3, 3.9, 19.13], [-1.969, 7.165, 19.095], [-0.862, 1.746, 19.118], [-5.2, 3.914, 21.3], [0.184, 2.829, 21.272], [-3.029, 6.078, 21.32], [2.375, 4.999, 21.285], [-5.706, 6.599, 21.288], [-0.365, 5.552, 21.193], [-7.907, 4.44, 21.313], [-2.489, 3.389, 21.221]]}}, {"contact_face": "(100)", "contact_strains_percent": [-2.7, -2.7], "area_angstrom2": 93.3, "formula": "As42Co40In35Sc49", "electron_barrier_eV": -0.67, "hole_barrier_eV": 0.92, "interface_energy_J_per_m2": 0.05, "rough_electron_barriers_at_the_semiconductors_upper_and_lower_faces_from_the_field_in_its_middle_eV": [-0.62, -0.73], "depth_of_the_deepest_atom_whose_bonding_differs_from_the_bulks_angstrom": 4.5, "k_mesh": [4, 4, 1], "largest_force_eV_per_angstrom": 0.038, "relaxation_settled": true, "thickest_mixed_layer_angstrom": 2.9, "contact_atoms": 89, "contact_atoms_over_3.6_angstrom_from_the_semiconductors": 54, "structure_from_the_learned_potential": {"lattice_angstrom": [[4.319, 8.638, 0.0], [-8.638, 4.319, 0.0], [0.958, -4.556, 37.534]], "species": ["Sc", "Sc", "Sc", "Sc", "Sc", "Sc", "Sc", "Sc", "Sc", "Sc", "Co", "Co", "Co", "Co", "Co", "Co", "Co", "Co", "Co", "Co", "As", "As", "As", "Sc", "Sc", "Sc", "Sc", "Sc", "Sc", "Sc", "As", "As", "As", "Sc", "In", "In", "In", "In", "In", "As", "As", "As", "As", "As", "In", "In", "In", "In", "In", "As", "As", "As", "As", "As", "In", "In", "In", "In", "In", "As", "As", "As", "As", "As", "In", "In", "In", "In", "In", "As", "As", "As", "As", "As", "In", "In", "In", "In", "In", "As", "As", "As", "As", "As", "In", "In", "In", "In", "In", "As", "As", "As", "As", "As", "In", "In", "In", "In", "Sc", "In", "As", "As", "As", "As", "As", "As", "Sc", "Sc", "Sc", "Sc", "Sc", "Sc", "Sc", "Sc", "Sc", "Sc", "Co", "Co", "Co", "Co", "Co", "Co", "Co", "Co", "Co", "Co", "Sc", "Sc", "Sc", "Sc", "Sc", "Sc", "Sc", "Sc", "Sc", "Sc", "Co", "Co", "Co", "Co", "Co", "Co", "Co", "Co", "Co", "Co", "Sc", "Sc", "Sc", "Sc", "Sc", "Sc", "Sc", "Sc", "Sc", "Sc", "Co", "Co", "Co", "Co", "Co", "Co", "Co", "Co", "Co", "Co"], "cartesian_positions_angstrom": [[1.14, 3.741, -14.669], [1.914, 9.775, -14.632], [-4.977, 4.633, -14.602], [-1.961, 4.218, -14.606], [-1.493, 7.254, -14.537], [-7.98, 4.978, -14.512], [-4.493, 7.669, -14.431], [1.566, 6.741, -14.443], [-1.136, 10.265, -14.399], [-4.092, 10.618, -14.343], [-0.726, 2.466, -13.15], [-0.181, 5.346, -13.031], [-6.314, 6.39, -12.936], [-3.606, 2.924, -12.969], [0.227, 8.546, -12.885], [-3.091, 5.962, -12.866], [3.212, 8.116, -12.826], [-6.715, 3.34, -12.665], [2.642, 5.098, -12.506], [-2.629, 8.834, -12.505], [0.901, 3.638, -11.869], [-2.32, 1.324, -11.783], [-1.27, 6.931, -11.709], [-4.858, 4.683, -11.588], [-4.674, 7.626, -11.28], [0.451, 1.022, -11.283], [-1.791, 4.11, -11.276], [-4.102, 10.737, -11.118], [-0.713, 10.19, -11.113], [1.459, 7.317, -11.009], [2.337, 5.063, -9.896], [-2.581, 8.774, -9.893], [-6.581, 3.675, -9.906], [-2.078, 6.447, -8.84], [-3.943, 3.994, -8.731], [-0.151, 4.13, -8.669], [0.445, 8.693, -8.49], [3.705, 8.519, -8.575], [-4.506, 8.773, -8.027], [0.019, 10.767, -6.89], [-4.287, 6.326, -7.038], [-4.333, 10.978, -6.76], [0.033, 2.066, -6.992], [-0.053, 6.434, -7.0], [2.16, 6.478, -5.344], [-2.16, 2.16, -5.344], [-2.16, 6.478, -5.344], [-2.16, 10.797, -5.344], [-6.478, 6.478, -5.344], [2.16, 8.638, -3.818], [-2.16, 4.319, -3.818], [-2.16, 8.638, -3.818], [-6.478, 4.319, -3.818], [2.16, 4.319, -3.818], [-4.319, 8.638, -2.29], [0.0, 0.0, -2.29], [0.0, 4.319, -2.29], [0.0, 8.638, -2.29], [-4.319, 4.319, -2.29], [-4.319, 10.797, -0.764], [0.0, 2.16, -0.764], [0.0, 6.478, -0.764], [-4.319, 2.16, -0.764], [-4.319, 6.478, -0.764], [-2.16, 6.478, 0.764], [-2.16, 10.797, 0.764], [-6.478, 6.478, 0.764], [2.16, 6.478, 0.764], [-2.16, 2.16, 0.764], [-2.16, 8.638, 2.29], [-6.478, 4.319, 2.29], [2.16, 4.319, 2.29], [2.16, 8.638, 2.29], [-2.16, 4.319, 2.29], [0.0, 4.319, 3.818], [0.0, 8.638, 3.818], [-4.319, 4.319, 3.818], [-4.319, 8.638, 3.818], [4.319, 8.638, 3.818], [0.0, 6.478, 5.344], [-4.319, 2.16, 5.344], [-4.319, 6.478, 5.344], [-4.319, 10.797, 5.344], [0.0, 2.16, 5.344], [-6.493, 6.515, 6.888], [2.127, 6.478, 6.897], [-2.132, 2.272, 6.833], [-2.172, 6.324, 6.813], [-2.149, 10.751, 6.812], [-6.475, 4.268, 8.324], [2.293, 8.74, 8.333], [-2.054, 8.526, 8.359], [1.997, 4.324, 8.512], [-2.049, 4.313, 8.55], [-4.317, 8.771, 9.691], [0.156, 9.005, 9.77], [-4.389, 4.292, 9.901], [-4.242, 12.66, 9.867], [-1.724, 6.25, 10.363], [1.166, 4.099, 11.166], [-4.23, 6.664, 11.299], [0.682, 7.032, 11.426], [-0.543, 10.782, 11.536], [-4.26, 10.612, 11.615], [-7.921, 5.409, 12.022], [-1.684, 4.273, 12.098], [-6.579, 3.399, 13.36], [3.216, 8.186, 13.418], [-6.017, 6.563, 13.459], [-2.786, 9.111, 13.479], [0.22, 8.78, 13.491], [-5.776, 9.559, 13.626], [-3.526, 3.055, 13.656], [-3.092, 6.098, 13.678], [-0.059, 5.775, 13.681], [-0.488, 2.636, 13.741], [-7.841, 5.139, 14.981], [-4.868, 4.794, 15.056], [-3.998, 10.847, 15.069], [-2.285, 1.3, 15.09], [-1.424, 7.447, 15.113], [-4.426, 7.87, 15.112], [-1.031, 10.392, 15.117], [1.642, 6.982, 15.167], [1.215, 3.941, 15.177], [-1.819, 4.4, 15.182], [-6.592, 3.51, 16.642], [3.369, 8.264, 16.674], [-6.165, 6.514, 16.691], [-2.709, 9.134, 16.719], [0.32, 8.696, 16.705], [-3.567, 3.076, 16.754], [-5.724, 9.556, 16.75], [-3.142, 6.105, 16.772], [-0.11, 5.673, 16.788], [-0.535, 2.632, 16.775], [-7.879, 5.238, 18.314], [-3.996, 10.859, 18.299], [-4.434, 7.82, 18.303], [-4.867, 4.808, 18.278], [-2.265, 1.35, 18.291], [1.618, 6.974, 18.303], [1.183, 3.928, 18.318], [-0.977, 10.422, 18.29], [-1.413, 7.4, 18.306], [-1.839, 4.372, 18.315], [3.346, 8.266, 19.844], [-5.729, 9.553, 19.848], [-6.154, 6.531, 19.891], [-6.582, 3.511, 19.802], [0.316, 8.694, 19.841], [-0.119, 5.667, 19.927], [-0.546, 2.651, 19.882], [-2.705, 9.121, 19.88], [-3.132, 6.101, 19.924], [-3.564, 3.089, 19.898], [-7.863, 5.259, 21.449], [-3.995, 10.842, 21.424], [-4.421, 7.788, 21.473], [-4.819, 4.819, 21.438], [-2.286, 1.396, 21.439], [1.583, 6.967, 21.431], [1.164, 3.938, 21.469], [-0.957, 10.423, 21.435], [-1.428, 7.371, 21.467], [-1.861, 4.397, 21.475]]}, "structure_relaxed_in_r2scan": {"lattice_angstrom": [[4.319, 8.638, 0.0], [-8.638, 4.319, 0.0], [0.949, -4.555, 37.532]], "species": ["Sc", "Sc", "Sc", "Sc", "Sc", "Sc", "Sc", "Sc", "Sc", "Sc", "Co", "Co", "Co", "Co", "Co", "Co", "Co", "Co", "Co", "Co", "As", "As", "As", "Sc", "Sc", "Sc", "Sc", "Sc", "Sc", "Sc", "As", "As", "As", "Sc", "In", "In", "In", "In", "In", "As", "As", "As", "As", "As", "In", "In", "In", "In", "In", "As", "As", "As", "As", "As", "In", "In", "In", "In", "In", "As", "As", "As", "As", "As", "In", "In", "In", "In", "In", "As", "As", "As", "As", "As", "In", "In", "In", "In", "In", "As", "As", "As", "As", "As", "In", "In", "In", "In", "In", "As", "As", "As", "As", "As", "In", "In", "In", "In", "Sc", "In", "As", "As", "As", "As", "As", "As", "Sc", "Sc", "Sc", "Sc", "Sc", "Sc", "Sc", "Sc", "Sc", "Sc", "Co", "Co", "Co", "Co", "Co", "Co", "Co", "Co", "Co", "Co", "Sc", "Sc", "Sc", "Sc", "Sc", "Sc", "Sc", "Sc", "Sc", "Sc", "Co", "Co", "Co", "Co", "Co", "Co", "Co", "Co", "Co", "Co", "Sc", "Sc", "Sc", "Sc", "Sc", "Sc", "Sc", "Sc", "Sc", "Sc", "Co", "Co", "Co", "Co", "Co", "Co", "Co", "Co", "Co", "Co"], "cartesian_positions_angstrom": [[1.136, 3.746, -14.617], [1.926, 9.765, -14.606], [-4.963, 4.626, -14.571], [-1.955, 4.203, -14.574], [-1.491, 7.236, -14.502], [-7.964, 4.991, -14.506], [-4.492, 7.666, -14.407], [1.561, 6.735, -14.419], [-1.12, 10.238, -14.39], [-4.089, 10.61, -14.331], [-0.718, 2.443, -13.155], [-0.203, 5.322, -12.996], [-6.278, 6.384, -12.905], [-3.614, 2.906, -12.947], [0.255, 8.528, -12.88], [-3.122, 5.936, -12.844], [3.239, 8.124, -12.852], [-6.688, 3.345, -12.678], [2.616, 5.083, -12.468], [-2.598, 8.807, -12.486], [0.896, 3.604, -11.812], [-2.292, 1.334, -11.761], [-1.255, 6.914, -11.67], [-4.835, 4.67, -11.565], [-4.7, 7.645, -11.244], [0.458, 0.995, -11.29], [-1.773, 4.068, -11.232], [-4.102, 10.741, -11.128], [-0.682, 10.174, -11.119], [1.514, 7.438, -10.947], [2.309, 5.154, -9.86], [-2.593, 8.793, -9.883], [-6.584, 3.658, -9.902], [-2.036, 6.45, -8.918], [-3.976, 4.035, -8.713], [-0.122, 4.137, -8.642], [0.413, 8.71, -8.452], [3.65, 8.538, -8.582], [-4.521, 8.757, -8.044], [0.01, 10.802, -6.865], [-4.288, 6.334, -6.995], [-4.334, 10.978, -6.771], [0.034, 2.057, -6.96], [-0.054, 6.457, -6.946], [2.16, 6.478, -5.344], [-2.16, 2.16, -5.344], [-2.16, 6.478, -5.344], [-2.16, 10.797, -5.344], [-6.478, 6.478, -5.344], [2.16, 8.638, -3.818], [-2.16, 4.319, -3.818], [-2.16, 8.638, -3.818], [-6.478, 4.319, -3.818], [2.16, 4.319, -3.818], [-4.319, 8.638, -2.29], [0.0, 0.0, -2.29], [0.0, 4.319, -2.29], [0.0, 8.638, -2.29], [-4.319, 4.319, -2.29], [-4.319, 10.797, -0.764], [0.0, 2.16, -0.764], [0.0, 6.478, -0.764], [-4.319, 2.16, -0.764], [-4.319, 6.478, -0.764], [-2.16, 6.478, 0.764], [-2.16, 10.797, 0.764], [-6.478, 6.478, 0.764], [2.16, 6.478, 0.764], [-2.16, 2.16, 0.764], [-2.16, 8.638, 2.29], [-6.478, 4.319, 2.29], [2.16, 4.319, 2.29], [2.16, 8.638, 2.29], [-2.16, 4.319, 2.29], [0.0, 4.319, 3.818], [0.0, 8.638, 3.818], [-4.319, 4.319, 3.818], [-4.319, 8.638, 3.818], [4.319, 8.638, 3.818], [0.0, 6.478, 5.344], [-4.319, 2.16, 5.344], [-4.319, 6.478, 5.344], [-4.319, 10.797, 5.344], [0.0, 2.16, 5.344], [-6.488, 6.52, 6.911], [2.131, 6.463, 6.919], [-2.132, 2.262, 6.845], [-2.172, 6.334, 6.823], [-2.148, 10.78, 6.837], [-6.453, 4.286, 8.347], [2.278, 8.733, 8.329], [-2.066, 8.545, 8.326], [1.977, 4.322, 8.515], [-2.007, 4.318, 8.513], [-4.316, 8.749, 9.708], [0.135, 8.988, 9.788], [-4.331, 4.27, 9.935], [-4.249, 12.659, 9.893], [-1.726, 6.237, 10.381], [1.184, 4.106, 11.207], [-4.241, 6.64, 11.295], [0.676, 7.037, 11.443], [-0.554, 10.776, 11.538], [-4.266, 10.605, 11.608], [-7.919, 5.378, 12.044], [-1.695, 4.243, 12.028], [-6.59, 3.384, 13.411], [3.202, 8.162, 13.455], [-6.031, 6.572, 13.481], [-2.817, 9.114, 13.516], [0.205, 8.774, 13.509], [-5.794, 9.557, 13.643], [-3.53, 3.045, 13.677], [-3.1, 6.08, 13.683], [-0.087, 5.768, 13.685], [-0.503, 2.649, 13.726], [-7.866, 5.162, 15.054], [-4.886, 4.785, 15.094], [-4.013, 10.843, 15.118], [-2.29, 1.304, 15.125], [-1.443, 7.427, 15.149], [-4.435, 7.852, 15.144], [-1.037, 10.388, 15.145], [1.617, 6.975, 15.188], [1.196, 3.934, 15.197], [-1.831, 4.384, 15.22], [-6.602, 3.503, 16.681], [3.346, 8.254, 16.712], [-6.168, 6.517, 16.719], [-2.725, 9.127, 16.746], [0.303, 8.692, 16.731], [-3.578, 3.068, 16.781], [-5.736, 9.554, 16.773], [-3.148, 6.09, 16.792], [-0.12, 5.666, 16.805], [-0.546, 2.63, 16.788], [-7.886, 5.23, 18.319], [-4.0, 10.858, 18.317], [-4.439, 7.813, 18.325], [-4.876, 4.801, 18.308], [-2.28, 1.344, 18.315], [1.605, 6.972, 18.327], [1.177, 3.923, 18.332], [-0.987, 10.419, 18.315], [-1.423, 7.395, 18.33], [-1.849, 4.366, 18.337], [3.337, 8.258, 19.87], [-5.735, 9.548, 19.869], [-6.161, 6.529, 19.91], [-6.593, 3.507, 19.84], [0.31, 8.691, 19.869], [-0.122, 5.66, 19.939], [-0.55, 2.648, 19.9], [-2.714, 9.119, 19.896], [-3.14, 6.093, 19.941], [-3.57, 3.083, 19.92], [-7.876, 5.254, 21.476], [-3.993, 10.846, 21.45], [-4.424, 7.785, 21.502], [-4.835, 4.814, 21.473], [-2.287, 1.388, 21.473], [1.582, 6.958, 21.463], [1.163, 3.924, 21.492], [-0.963, 10.427, 21.467], [-1.43, 7.365, 21.501], [-1.862, 4.385, 21.502]]}}, {"contact_face": "(100)", "contact_strains_percent": [2.6, 2.6], "area_angstrom2": 93.3, "formula": "As45Co35In40Sc45", "electron_barrier_eV": -0.69, "hole_barrier_eV": 0.93, "interface_energy_J_per_m2": -0.1, "rough_electron_barriers_at_the_semiconductors_upper_and_lower_faces_from_the_field_in_its_middle_eV": [-0.83, -0.54], "depth_of_the_deepest_atom_whose_bonding_differs_from_the_bulks_angstrom": 4.6, "k_mesh": [4, 4, 1], "largest_force_eV_per_angstrom": 0.102, "relaxation_settled": true, "thickest_mixed_layer_angstrom": 4.3, "contact_atoms": 80, "contact_atoms_over_3.6_angstrom_from_the_semiconductors": 37, "structure_from_the_learned_potential": {"lattice_angstrom": [[4.319, 8.638, 0.0], [-8.638, 4.319, 0.0], [2.085, 2.52, 38.717]], "species": ["Sc", "Sc", "Sc", "Sc", "Sc", "Sc", "Sc", "Sc", "Sc", "Co", "Co", "Co", "Co", "Co", "Co", "Co", "Co", "Co", "Sc", "Sc", "Sc", "Sc", "Sc", "Sc", "Sc", "Sc", "Sc", "As", "As", "As", "As", "As", "Sc", "Sc", "In", "In", "In", "In", "In", "As", "As", "As", "As", "As", "In", "In", "In", "In", "In", "As", "As", "As", "As", "As", "In", "In", "In", "In", "In", "As", "As", "As", "As", "As", "In", "In", "In", "In", "In", "As", "As", "As", "As", "As", "In", "In", "In", "In", "In", "As", "As", "As", "As", "As", "In", "In", "In", "In", "In", "As", "As", "As", "As", "As", "In", "In", "In", "In", "In", "As", "As", "As", "As", "As", "Sc", "In", "In", "In", "In", "In", "Sc", "Sc", "Sc", "Sc", "As", "Sc", "Co", "Co", "As", "Co", "Sc", "As", "Co", "As", "Co", "Co", "Co", "As", "Co", "Sc", "Sc", "Sc", "Sc", "Sc", "Sc", "Sc", "Sc", "Sc", "Co", "Co", "Co", "Co", "Co", "Co", "Co", "Co", "Co", "Sc", "Sc", "Sc", "Sc", "Sc", "Sc", "Sc", "Sc", "Sc", "Co", "Co", "Co", "Co", "Co", "Co", "Co", "Co", "Co"], "cartesian_positions_angstrom": [[-4.645, 9.982, -18.025], [1.098, 7.1, -18.005], [-7.508, 4.235, -18.041], [-1.76, 1.351, -18.024], [-6.086, 7.093, -17.894], [-1.76, 8.529, -17.847], [-3.209, 5.674, -17.866], [-4.625, 2.804, -17.878], [-0.342, 4.228, -17.893], [-2.427, 10.679, -16.506], [3.307, 7.855, -16.485], [-3.931, 7.826, -16.379], [1.851, 4.868, -16.412], [-1.101, 6.378, -16.346], [-5.352, 4.966, -16.35], [0.33, 9.295, -16.307], [0.452, 2.137, -16.285], [-2.533, 3.579, -16.241], [1.146, 7.066, -15.141], [-4.551, 10.002, -15.138], [-7.489, 4.179, -15.076], [-1.769, 1.411, -15.028], [-6.062, 7.111, -14.793], [-3.318, 5.836, -14.76], [-1.836, 8.474, -14.742], [-4.79, 2.788, -14.733], [-0.294, 4.313, -14.737], [0.522, 9.042, -13.627], [-2.567, 3.674, -13.611], [2.099, 5.248, -13.442], [0.352, 1.788, -13.411], [-2.996, 10.84, -13.128], [3.239, 7.99, -12.701], [-4.292, 8.722, -11.876], [-1.992, 6.445, -11.839], [-5.935, 6.169, -11.79], [-3.052, 2.251, -11.294], [0.849, 6.208, -11.175], [-1.52, 10.822, -10.92], [2.202, 8.55, -10.202], [-6.413, 8.442, -10.051], [-2.204, 4.41, -9.985], [-2.296, 8.503, -9.91], [-6.456, 4.462, -9.841], [-0.032, 4.23, -8.459], [0.011, 8.573, -8.435], [4.26, 8.674, -8.453], [-4.27, 4.391, -8.341], [-4.423, 8.666, -8.291], [0.009, 10.774, -6.935], [-4.317, 6.506, -6.817], [-4.33, 10.866, -6.888], [-0.016, 2.141, -6.885], [0.025, 6.41, -6.928], [2.16, 6.478, -5.344], [-2.16, 2.16, -5.344], [-2.16, 6.478, -5.344], [-2.16, 10.797, -5.344], [-6.478, 6.478, -5.344], [2.16, 8.638, -3.818], [-2.16, 4.319, -3.818], [-2.16, 8.638, -3.818], [-6.478, 4.319, -3.818], [2.16, 4.319, -3.818], [-4.319, 8.638, -2.29], [0.0, 0.0, -2.29], [0.0, 4.319, -2.29], [0.0, 8.638, -2.29], [-4.319, 4.319, -2.29], [-4.319, 10.797, -0.764], [0.0, 2.16, -0.764], [0.0, 6.478, -0.764], [-4.319, 2.16, -0.764], [-4.319, 6.478, -0.764], [-2.16, 6.478, 0.764], [-2.16, 10.797, 0.764], [-6.478, 6.478, 0.764], [2.16, 6.478, 0.764], [-2.16, 2.16, 0.764], [-2.16, 8.638, 2.29], [-6.478, 4.319, 2.29], [2.16, 4.319, 2.29], [2.16, 8.638, 2.29], [-2.16, 4.319, 2.29], [0.0, 4.319, 3.818], [0.0, 8.638, 3.818], [-4.319, 4.319, 3.818], [-4.319, 8.638, 3.818], [4.319, 8.638, 3.818], [0.0, 6.478, 5.344], [-4.319, 2.16, 5.344], [-4.319, 6.478, 5.344], [-4.319, 10.797, 5.344], [0.0, 2.16, 5.344], [-6.427, 6.545, 6.866], [2.147, 6.541, 6.892], [-2.17, 2.19, 6.774], [-2.152, 6.319, 6.85], [-2.174, 10.848, 6.914], [-2.268, 8.532, 8.269], [1.816, 4.378, 8.485], [-1.904, 4.244, 8.597], [2.217, 8.81, 8.622], [-6.64, 4.486, 8.708], [0.011, 2.238, 9.088], [-4.172, 2.808, 9.172], [-4.497, 11.623, 9.73], [-0.082, 7.359, 9.715], [-4.543, 8.53, 9.868], [-4.667, 5.797, 10.719], [-1.84, 9.758, 10.616], [1.257, 5.004, 11.155], [-2.14, 4.396, 11.442], [2.38, 9.074, 11.665], [-0.152, 2.571, 11.67], [-6.814, 4.069, 11.756], [-4.16, 10.311, 11.867], [-0.491, 8.212, 12.097], [-4.055, 2.339, 12.068], [-6.475, 6.999, 12.128], [-3.202, 7.711, 12.48], [-0.685, 6.132, 12.961], [-4.531, 4.476, 13.054], [-5.758, 8.893, 13.192], [-1.69, 10.307, 13.19], [-2.003, 2.79, 13.281], [0.683, 1.217, 13.378], [-4.613, 12.005, 13.408], [0.83, 9.228, 13.581], [0.292, 3.761, 14.372], [1.65, 6.801, 14.486], [-2.607, 5.232, 14.698], [-5.462, 6.586, 14.579], [-3.836, 9.693, 14.782], [-1.149, 8.214, 14.831], [-6.726, 3.845, 14.841], [-4.061, 2.513, 14.918], [-1.262, 1.011, 14.91], [-7.602, 6.01, 16.16], [-4.686, 4.638, 16.294], [-1.823, 3.201, 16.235], [-4.733, 11.746, 16.196], [-1.826, 10.334, 16.346], [0.984, 8.88, 16.287], [-6.171, 8.939, 15.99], [-3.291, 7.438, 16.18], [-0.372, 5.977, 16.117], [-6.889, 3.884, 17.76], [-3.99, 2.424, 17.865], [-1.12, 0.996, 17.786], [-4.007, 9.617, 17.774], [-1.122, 8.164, 17.812], [1.751, 6.732, 17.672], [-5.447, 6.781, 17.646], [-2.539, 5.324, 17.76], [0.34, 3.876, 17.59], [-7.599, 6.05, 19.214], [-4.706, 4.609, 19.246], [-1.825, 3.164, 19.288], [-4.736, 11.776, 19.247], [-1.846, 10.337, 19.292], [1.039, 8.883, 19.281], [-6.169, 8.918, 19.23], [-3.278, 7.466, 19.263], [-0.389, 6.024, 19.303]]}, "structure_relaxed_in_r2scan": {"lattice_angstrom": [[4.319, 8.638, 0.0], [-8.638, 4.319, 0.0], [2.094, 2.505, 38.781]], "species": ["Sc", "Sc", "Sc", "Sc", "Sc", "Sc", "Sc", "Sc", "Sc", "Co", "Co", "Co", "Co", "Co", "Co", "Co", "Co", "Co", "Sc", "Sc", "Sc", "Sc", "Sc", "Sc", "Sc", "Sc", "Sc", "As", "As", "As", "As", "As", "Sc", "Sc", "In", "In", "In", "In", "In", "As", "As", "As", "As", "As", "In", "In", "In", "In", "In", "As", "As", "As", "As", "As", "In", "In", "In", "In", "In", "As", "As", "As", "As", "As", "In", "In", "In", "In", "In", "As", "As", "As", "As", "As", "In", "In", "In", "In", "In", "As", "As", "As", "As", "As", "In", "In", "In", "In", "In", "As", "As", "As", "As", "As", "In", "In", "In", "In", "In", "As", "As", "As", "As", "As", "Sc", "In", "In", "In", "In", "In", "Sc", "Sc", "Sc", "Sc", "As", "Sc", "Co", "Co", "As", "Co", "Sc", "As", "Co", "As", "Co", "Co", "Co", "As", "Co", "Sc", "Sc", "Sc", "Sc", "Sc", "Sc", "Sc", "Sc", "Sc", "Co", "Co", "Co", "Co", "Co", "Co", "Co", "Co", "Co", "Sc", "Sc", "Sc", "Sc", "Sc", "Sc", "Sc", "Sc", "Sc", "Co", "Co", "Co", "Co", "Co", "Co", "Co", "Co", "Co"], "cartesian_positions_angstrom": [[-4.65, 9.992, -18.067], [1.104, 7.106, -18.028], [-7.521, 4.246, -18.064], [-1.764, 1.373, -18.024], [-6.098, 7.099, -17.954], [-1.762, 8.536, -17.886], [-3.209, 5.663, -17.895], [-4.635, 2.806, -17.904], [-0.341, 4.223, -17.935], [-2.43, 10.687, -16.521], [3.304, 7.854, -16.482], [-3.948, 7.821, -16.424], [1.83, 4.854, -16.495], [-1.082, 6.37, -16.37], [-5.364, 4.97, -16.377], [0.373, 9.278, -16.35], [0.443, 2.122, -16.376], [-2.516, 3.58, -16.277], [1.164, 7.031, -15.134], [-4.561, 9.981, -15.147], [-7.479, 4.171, -15.064], [-1.734, 1.407, -15.0], [-6.096, 7.127, -14.814], [-3.316, 5.845, -14.76], [-1.828, 8.484, -14.74], [-4.78, 2.779, -14.735], [-0.266, 4.317, -14.748], [0.531, 9.024, -13.619], [-2.554, 3.693, -13.608], [2.135, 5.317, -13.332], [0.35, 1.74, -13.318], [-2.996, 10.799, -13.123], [3.265, 7.924, -12.687], [-4.324, 8.756, -11.846], [-1.946, 6.47, -11.902], [-5.953, 6.176, -11.804], [-3.055, 2.271, -11.301], [0.863, 6.224, -11.101], [-1.526, 10.817, -10.92], [2.179, 8.571, -10.172], [-6.426, 8.429, -9.948], [-2.181, 4.429, -9.982], [-2.273, 8.48, -9.884], [-6.45, 4.473, -9.827], [-0.04, 4.21, -8.446], [0.016, 8.576, -8.431], [4.259, 8.668, -8.473], [-4.256, 4.406, -8.357], [-4.393, 8.681, -8.291], [0.007, 10.787, -6.911], [-4.315, 6.515, -6.8], [-4.326, 10.87, -6.865], [-0.018, 2.123, -6.854], [0.017, 6.41, -6.902], [2.16, 6.478, -5.344], [-2.16, 2.16, -5.344], [-2.16, 6.478, -5.344], [-2.16, 10.797, -5.344], [-6.478, 6.478, -5.344], [2.16, 8.638, -3.818], [-2.16, 4.319, -3.818], [-2.16, 8.638, -3.818], [-6.478, 4.319, -3.818], [2.16, 4.319, -3.818], [-4.319, 8.638, -2.29], [0.0, 0.0, -2.29], [0.0, 4.319, -2.29], [0.0, 8.638, -2.29], [-4.319, 4.319, -2.29], [-4.319, 10.797, -0.764], [0.0, 2.16, -0.764], [0.0, 6.478, -0.764], [-4.319, 2.16, -0.764], [-4.319, 6.478, -0.764], [-2.16, 6.478, 0.764], [-2.16, 10.797, 0.764], [-6.478, 6.478, 0.764], [2.16, 6.478, 0.764], [-2.16, 2.16, 0.764], [-2.16, 8.638, 2.29], [-6.478, 4.319, 2.29], [2.16, 4.319, 2.29], [2.16, 8.638, 2.29], [-2.16, 4.319, 2.29], [0.0, 4.319, 3.818], [0.0, 8.638, 3.818], [-4.319, 4.319, 3.818], [-4.319, 8.638, 3.818], [4.319, 8.638, 3.818], [0.0, 6.478, 5.344], [-4.319, 2.16, 5.344], [-4.319, 6.478, 5.344], [-4.319, 10.797, 5.344], [0.0, 2.16, 5.344], [-6.418, 6.556, 6.886], [2.15, 6.565, 6.909], [-2.168, 2.204, 6.804], [-2.152, 6.304, 6.877], [-2.178, 10.864, 6.953], [-2.21, 8.53, 8.248], [1.836, 4.416, 8.477], [-1.847, 4.258, 8.606], [2.254, 8.794, 8.593], [-6.577, 4.488, 8.724], [0.06, 2.204, 9.091], [-4.159, 2.856, 9.159], [-4.449, 11.587, 9.716], [-0.04, 7.377, 9.711], [-4.51, 8.519, 9.86], [-4.708, 5.84, 10.803], [-1.832, 9.779, 10.61], [1.203, 4.924, 11.11], [-2.224, 4.312, 11.434], [2.345, 9.055, 11.621], [-0.203, 2.509, 11.668], [-6.862, 4.137, 11.763], [-4.135, 10.317, 11.886], [-0.412, 8.325, 12.051], [-4.072, 2.258, 12.085], [-6.563, 7.039, 12.119], [-3.193, 7.708, 12.482], [-0.723, 6.159, 12.756], [-4.507, 4.428, 13.073], [-5.754, 8.885, 13.161], [-1.722, 10.322, 13.268], [-1.974, 2.786, 13.352], [0.62, 1.235, 13.413], [-4.663, 12.007, 13.378], [0.86, 9.207, 13.684], [0.3, 3.773, 14.353], [1.608, 6.78, 14.456], [-2.551, 5.232, 14.661], [-5.463, 6.572, 14.528], [-3.838, 9.682, 14.77], [-1.142, 8.19, 14.799], [-6.749, 3.851, 14.823], [-4.063, 2.515, 14.907], [-1.268, 0.994, 14.942], [-7.61, 6.015, 16.212], [-4.673, 4.633, 16.286], [-1.83, 3.194, 16.278], [-4.712, 11.738, 16.214], [-1.838, 10.32, 16.348], [0.979, 8.867, 16.328], [-6.174, 8.919, 16.048], [-3.279, 7.435, 16.195], [-0.368, 5.987, 16.243], [-6.883, 3.864, 17.773], [-3.986, 2.416, 17.879], [-1.118, 0.975, 17.824], [-4.013, 9.601, 17.772], [-1.119, 8.158, 17.831], [1.758, 6.715, 17.683], [-5.447, 6.766, 17.659], [-2.537, 5.322, 17.781], [0.348, 3.868, 17.63], [-7.594, 6.048, 19.259], [-4.699, 4.6, 19.274], [-1.82, 3.163, 19.319], [-4.736, 11.763, 19.257], [-1.844, 10.323, 19.31], [1.037, 8.875, 19.319], [-6.167, 8.904, 19.258], [-3.278, 7.457, 19.297], [-0.387, 6.01, 19.328]]}}], "notes_on_the_results": {"notes": ["in cells 1, 2, 3 and 4 the two interfaces together are rich in the semiconductor's anions, as the search could choose among a face's endings and add atoms; a real contact with fewer to draw on could have another barrier", "the chemical potentials given are in the middle of the range that the two crystals allow; the search could add or remove atoms at those, as if from a reservoir, and the interface energy includes what that gained; had the two crystals been their only source, with pure elements left over, the same cells would give about 0.4 J/m², or less if those elements reacted in turn", "at electron barriers under 0.11 eV the Fermi level is inside r²SCAN's own conduction band, whose electrons may hold the barrier up", "in all of its cells the two crystals have mixed, so the interface isn't abrupt: the barrier there is that of the mixed layer found, and not of the contact's own crystal and face, and the interface energy includes the heat of that reaction, as far as this thin cell and short search let it go"]}, "run_times": ["structure search with the learned potential PET-MAD, 4 runs (66 to 166 atoms): 407 to 1,049 s each on 16 vCPUs (AMD EPYC).", "r²SCAN relaxation in our DFT code, 4 runs (66 to 166 atoms): 78 to 411 s each on 16 vCPUs (Intel Xeon).", "r²SCAN single point in our DFT code (66 atoms): 246 s on 16 vCPUs (Intel Xeon).", "r²SCAN single point in our DFT code (102 atoms): 256 s on 16 vCPUs (Intel Xeon).", "r²SCAN single point in our DFT code, 2 runs (165 to 166 atoms): 383 to 438 s each on 60 vCPUs (AMD EPYC)."]}